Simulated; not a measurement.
{"property": "XPS core-level shifts at a defect", "host": "monoclinic ZrO₂", "formula": "ZrO2", "space_group": "P2_1/c", "defect": "Ta on a site of Zr next to a vacancy of O", "symbol": "Ta_Zr–v_O(-1)", "charge": -1, "series": ["Core-level shifts of Ta in monoclinic ZrO₂", "Core-level shifts of the host's atoms around a guest on a site of Zr next to a vacancy of O in monoclinic ZrO₂"], "method": "Every value is calculated by DFT, and not measured, in the plane-wave PAW program VASP 6.6.1. The cell has 144 sites, on a lattice from r²SCAN in our DFT code, with one mean-value k-point, a cutoff of 410 eV and the PAW files O, Ta_pv and Zr_sv. The start is the lowest state of this charge in an earlier search of many sites, shapes and spins, in r²SCAN and HSE06. Its relaxation is in the meta-GGA r²SCAN, as a closed shell. That state's bonds, charges and core levels are used to choose at most three atoms, within 5.5 Å of the defect. On that structure, r²SCAN, the screened hybrid HSE06 and the GGA PBEsol give each one's binding energy as the difference of two total energies (ΔSCF), without and with a whole core hole. Its electron leaves the cell, the valence electrons relax, and the atoms and the other core electrons are held. The hole has no spin, and there is no spin–orbit coupling. Such an energy holds a constant of the PAW file, so only its shift is given, from a reference in the same supercell. Our own code aligns each cell with the perfect one by its far atoms' core levels, and takes out the potential of a charged defect's images, as Kumagai and Oba's point charges (Phys. Rev. B 89, 195205) in the crystal's calculated static permittivity. Bader charges are from critic2, with the smooth valence density summed in the whole density's basins, so they can differ from all-electron ones. The warm-ups start from neutral atoms' density, which in a charged cell draws a harmless warning from VASP's mixer (BRMIX).", "definitions": "A positive shift is to a higher binding energy. It's that between two peaks of one sample, with one Fermi level, in the limit of few defects. A defect that moves the Fermi level also moves all the peaks together, which isn't counted. A charged defect's own potential is counted, with no screening by free carriers or by a nearby defect of the other sign. The initial-state part is from the Kohn–Sham core level in the ground state, and the screening part is the rest, which is negative where the electrons screen the hole better than at the reference. The final state is the one that an SCF with a closed shell reached, and there are no satellites, widths or intensities. Few atoms lie beside a dilute defect, so a shift doesn't show that its peak could be seen. A small v is a vacancy.", "lab_check": "This method missed its lab check, whose mark was a mean miss of 25%. On 36 shifts of a host's atom with one or two known bonds changed, r²SCAN's mean miss was 0.63 eV, or 56% of the measured shifts' mean size (59% in HSE06 and 52% in PBEsol). Of the 34 that were measured at 0.3 eV or more, it gave 33 the right sign and 1 almost no shift, but it gave the smaller shift of Si–H in silicon the wrong sign. All are lines of O, C, Si, Ge or As, so no metal's line was checked, and none was measured at a lone defect in a bulk crystal. They are of the same bond at a surface, at an interface or in a film, where its strain, screening and charge differ. Our shift was too large in 13 of the 14 where our defect was charged (mostly O–H), and too small in 15 of the 22 where it was neutral. On 6 shifts between two forms of a guest, mostly in heavily doped or implanted samples, r²SCAN's mean miss was 2.55 eV (89%), with every sign right. Most of that miss is from two shifts in SiO₂ between forms of opposite charge, which it made about 2.5 times too large.", "known_error": "In our tests in r²SCAN, a cell about twice as large moved 35 shifts at 16 charged defects by a mean 0.02 eV (1.5% of their mean size) and at most 0.08, and 12 shifts at 6 neutral ones by a mean 0.04 eV (6%) and at most 0.15, at a deep defect in silicon. A cutoff of 600 eV with harder PAW files for the light elements moved 20 shifts by a mean 0.01 eV (0.7%). Like atoms' core levels in the perfect cells differ by up to 0.04 eV, and mostly by under 0.01, so a shift of under 0.1 eV means little. Searching 61 defects again, with three times the random moves, found a lower state at 7 of their 183 stable charges (4%).", "notes": ["Any electrons in the empty site are counted in its neighbours' Bader charges, and can be shared out unevenly among like atoms, so only their sum is reliable.", "In our test on one pair of gas molecules, the frozen core of this PAW file for Ta made the Ta 4f shift 16% larger than all-electron ΔSCF's in PySCF."], "lines": [{"line": "Ta 4f", "atom": "Ta1", "which": "the defect's own Ta", "neighbours_in_r²SCAN": "6 O at 2.01 to 2.22 Å", "Bader_charge_in_r²SCAN_e": 1.72, "against": "the line of Ta_Zr(+1) in the same crystal", "note": "With the hole the lowest empty level lies only 0.20 eV in PBEsol above the highest filled one, at this k-point. So some charge may have fallen towards that hole, or another final state may lie close by, and this shift is less sure.", "shift_eV": {"r²SCAN": -3.15, "HSE06": -3.61, "PBEsol": -2.69}, "agreement_between_methods": "The three methods agree on the sign. They span 0.92 eV, or 29% of their mean size.", "parts_in_r²SCAN_eV": {"initial_state": -2.25, "screening": -0.9}, "alignment_and_images_included_in_r²SCAN_eV": -0.35, "reference_sites_in_r²SCAN": [{"neighbours": "7 O at 1.94 to 2.22 Å", "Bader_charge_e": 2.94}]}, {"line": "O 1s", "atom": "O2", "which": "the O whose bonds the defect changes most, or one of several such, which is on or near a site of its own, 2.0 Å from the nearest part of the defect", "neighbours_in_r²SCAN": "1 Ta at 2.01 Å and 2 Zr at 2.05 to 2.10 Å", "Bader_charge_in_r²SCAN_e": -1.29, "against": "the line of O on the same kind of site in the perfect crystal", "shift_eV": {"r²SCAN": 0.13, "HSE06": 0.07, "PBEsol": 0.19}, "shift_from_the_mean_line_of_all_its_sites_eV": {"r²SCAN": -0.09, "HSE06": -0.18, "PBEsol": -0.03}, "agreement_between_methods": "The three methods don't settle the sign, as at least one is within 0.1 eV of zero. They span 0.12 eV, or 92% of their mean size.", "parts_in_r²SCAN_eV": {"initial_state": 0.26, "screening": -0.13}, "alignment_and_images_included_in_r²SCAN_eV": -0.25, "reference_sites_in_r²SCAN": [{"share": 0.5, "neighbours": "4 Zr at 2.15 to 2.27 Å", "Bader_charge_e": -1.36, "shift_from_the_mean_eV": 0.22}, {"is_this_atom's": true, "share": 0.5, "neighbours": "3 Zr at 2.05 to 2.16 Å", "Bader_charge_e": -1.3, "shift_from_the_mean_eV": -0.22}]}, {"line": "Zr 3d", "atom": "Zr3", "which": "the Zr whose bonds the defect changes most, or one of several such, which is on or near a site of its own, 2.1 Å from the nearest part of the defect", "neighbours_in_r²SCAN": "6 O at 2.11 to 2.23 Å", "Bader_charge_in_r²SCAN_e": 2.33, "against": "the line of Zr in the perfect crystal", "note": "With the hole the far atoms feel only part of the charge that they do of a hole in the perfect crystal (68% in r²SCAN and 68% in PBEsol). So some charge may have fallen towards that hole, or another final state may lie close by, and this shift is less sure.", "shift_eV": {"r²SCAN": -1.75, "HSE06": -1.92, "PBEsol": -1.55}, "agreement_between_methods": "The three methods agree on the sign. They span 0.37 eV, or 21% of their mean size.", "parts_in_r²SCAN_eV": {"initial_state": -0.69, "screening": -1.06}, "alignment_and_images_included_in_r²SCAN_eV": -0.25, "reference_sites_in_r²SCAN": [{"neighbours": "7 O at 2.05 to 2.27 Å", "Bader_charge_e": 2.66}]}], "structure_in_r²SCAN": {"shape": "One Ta lies on a 7-fold site of Zr, with 6 O at 2.01 to 2.22 Å. A 4-fold site of O is empty, 1.97 Å from the Ta. The empty site of O is of kind 1 of 2, which has 4 Zr at 2.15 to 2.27 Å in the perfect crystal.", "largest_force_eV_per_Å": 0.03, "triplet_above_the_closed_shell_at_this_structure_and_k_point_eV": 0.39, "nearest_and_most_shifted_atoms": {"columns": "atom, x, y and z (Å from the defect's middle), Bader charge (e), and initial-state shift (eV; O 1s, Ta 4f and Zr 3d) from its own site in the perfect crystal, or for one of the defect's own atoms from its reference", "rows": ["Ta1 -0.724 0.501 0.443 +1.72 -2.25", "O2 -1.527 0.026 -1.337 -1.29 +0.26", "Zr3 1.308 -1.938 0.912 +2.33 -0.69", "O4 -2.071 -0.834 1.286 -1.28 -0.13", "O5 0.296 -0.405 2.115 -1.35 +0.10", "O6 -2.527 1.704 0.239 -1.28 -0.23", "O7 0.181 2.178 -0.654 -1.36 -0.06", "Zr8 -0.426 -1.574 -1.992 +2.37 -0.81", "O9 -0.178 2.056 1.927 -1.34 -0.20", "Zr10 1.793 1.060 -1.648 +2.42 -0.52", "O11 1.139 -0.467 -2.972 -1.38 -0.10", "O12 0.307 -3.070 -0.691 -1.37 -0.06", "O13 3.081 -0.852 1.261 -1.31 -0.24", "O14 3.509 -0.071 -1.353 -1.31 -0.13", "O15 2.608 1.770 0.232 -1.31 -0.17", "Zr16 -3.318 1.074 -1.635 +2.64 -0.16", "O17 2.596 -3.480 0.225 -1.31 -0.34", "Zr18 4.293 0.617 0.538 +2.64 -0.24", "Zr19 -3.743 -1.969 0.985 +2.63 -0.27", "Zr20 1.846 -4.168 -1.672 +2.65 -0.28"]}, "references": {"Ta_Zr(+1)": "One Ta lies on a 7-fold site of Zr, with 7 O at 1.94 to 2.22 Å."}, "primitive_cell_Å": ["5.1534 0.0000 -0.0098", "0.0000 5.2249 0.0000", "-0.8617 0.0000 5.2606"], "supercell_matrix": [[-1, -2, -1], [1, -2, 1], [-2, 1, 1]], "nearest_image_Å": 12.5}, "run_times": ["r²SCAN relaxation in VASP, with core levels and a triplet's single point, 2 runs (143 to 144 atoms): 1,235 to 1,282 s each on 16 vCPUs (Intel Xeon).", "r²SCAN relaxation of the perfect cell in VASP, with core levels and Bader charges (144 atoms): 405 s on 16 vCPUs (AMD EPYC).", "r²SCAN single point in VASP, and its Bader charges in critic2, 3 runs (143 to 144 atoms): 312 to 383 s each on 16 vCPUs (AMD EPYC, Intel Xeon).", "r²SCAN single points without a core hole and with each, in VASP, from a semilocal warm-up, 4 runs (143 to 144 atoms): 319 to 1,213 s each on 16 vCPUs (AMD EPYC).", "HSE06 single point without a core hole, in VASP, from a semilocal warm-up, 3 runs (143 to 144 atoms): 1,105 to 1,679 s each on 16 vCPUs (AMD EPYC).", "HSE06 single point with a core hole, in VASP, from a semilocal warm-up, 7 runs (143 to 144 atoms): 927 to 1,692 s each on 16 vCPUs (AMD EPYC).", "PBEsol single points without a core hole and with each, in VASP, from a semilocal warm-up, 4 runs (143 to 144 atoms): 239 to 541 s each on 16 vCPUs (AMD EPYC, Intel Xeon).", "PBEsol single point without a core hole, in VASP, from a semilocal warm-up (144 atoms): 140 s on 16 vCPUs (AMD EPYC)."]}